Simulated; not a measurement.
{"formula": "Sc4Sb3Se", "space_group": "Cmmm", "property": "surface energy and work function", "of": {"face": "(2 0 1)", "termination": "Sc4Sb3Se, with Sc4Sb3Se at 2.89 Å beneath it as cut"}, "method": {"name": "r²SCAN on a slab", "program": "dft", "known_error": "In our r²SCAN tests, work functions were 0.2 eV too low on average and up to 0.7 (37 faces of 16 crystals), and five elements' mean surface energies within 21% of measurement; compounds' are untested."}, "notes": ["The surface stress is rough: in our test on one face of a metal, it went from 0.8 to 1.9 N/m with the mesh and the thickness.", "The cut breaks 9.0 Sc–Sb (2.89 to 2.93 Å) and 3.0 Sc–Se (2.86 Å) bonds per nm², for the two new faces together.", "The slab is bare and stoichiometric. A learned potential (PET-OMat) chose its cut and starting positions, from which r²SCAN relaxed it. A reconstruction may have been missed, and no other thickness was tried.", "The values leave out spin–orbit coupling."], "values": {"surface_energy_J_per_m2": 0.51, "work_function_eV": 3.83, "tensile_surface_stress_averaged_over_directions_N_per_m": 1.5, "outer_atoms_move_out_from_slab_middle_A": {"Sc": -0.19, "Sb": {"least": 0.14, "greatest": 0.24}, "Se": -0.06}}, "structure": {"cell": {"a": 8.191, "b": 11.557, "c": 4.09}, "sites": [["Sc", "4g", 0.2444, 0, 0], ["Sc", "4j", 0, 0.2464, 0.5], ["Sb", "2c", 0.5, 0, 0.5], ["Sb", "4e", 0.25, 0.25, 0], ["Se", "2d", 0, 0, 0.5]], "relaxed_in": "r²SCAN", "starting_structure": "a calculated one from the Alexandria database", "slab": {"atoms": 32, "thickness_A": 11.6, "surface_cell": {"a": 8.18, "b": 8.18, "gamma": 89.9}}}, "ground_state": {"method": "r²SCAN", "program": "dft", "energy_above_hull_meV_per_atom": 15, "magnetic_order": "none"}, "run_times": {"this_property": ["The learned potential PET-OMat, first guess at the structure, which DFT may not use (8 atoms): 10 s on 4 vCPUs (AMD EPYC).", "The learned potential PET-OMat, screening and relaxations of candidate slabs, 3 runs (at most 112 atoms): from 25 s (1 face) to 1.7 min (13 faces) on 16 vCPUs, summing to 2.6 min.", "r²SCAN relaxation in a fixed cell (32 atoms, 25 k-points, cell with vacuum, 4 steps): 4 s on one H100 GPU.", "r²SCAN relaxation in a fixed cell (24 atoms, 45 k-points, cell with vacuum, 4 steps): 1.8 min on 4 vCPUs (Intel Xeon 6975P-C).", "r²SCAN single point, 4 runs: from 68 s (8 atoms, 1,176 k-points) to 96 s (8 atoms, 1,127 k-points) on 4 vCPUs (Intel Xeon), summing to 5.7 min.", "r²SCAN relaxation in a fixed cell (32 atoms, 30 k-points, cell with vacuum, 5 steps): 57 s on 16 vCPUs (AMD EPYC).", "r²SCAN single point, 2 runs: 30 s (16 atoms, 560 k-points) and 64 s (32 atoms, 56 k-points, cell with vacuum) on 16 vCPUs (AMD EPYC).", "Together these used 1.9 vCPU-hours and 4 s of an H100.", "These runs were for 3 cuts of its faces together."]}}